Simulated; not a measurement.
{"series": "Ions by the loss of Br from HfCp₄₋ₙBrₙ, in the gas", "what_changes": "the number of Cp ligands that Br replaces, n", "about": "These values are gathered from the members' own records, and the series may have further members that aren't given here. A pair of members is compared in the methods that have both. The methods disagree on it if two put it in opposite orders, each by more than any stated margin, and it's otherwise too close to tell if one is within that margin. Signs are counted likewise. A percentage is null where the mean size is within the margin. Agreement between methods doesn't show that they're right.", "quantities": [{"quantity": "the threshold at 0 K of dissociative attachment, with the electron on what is lost, in eV", "methods_and_checks": ["A threshold is the least energy that an electron has to bring for the parts at rest, with no barrier or resonance calculated, and a negative one means that the step gives out energy. Single points in PySCF, in a triple-zeta basis with diffuse functions (quadruple zeta for CCSD(T)), on ωB97X-D3(BJ) structures, with a shared spin–orbit shift and, unless the value is vertical, zero-point energy. A member may never have been made. Each ion has the lowest form that any start reached. Other isomers weren't searched for, and may lie lower. Thresholds of attachment aren't checked against measurements."], "members": [{"member": "e⁻ + HfCp2Br2 → HfCp2Br + Br⁻", "ωB97M-V": 0.67, "PBE0-D3(BJ)": 0.66, "r²SCAN-D4": 0.6, "B2GP-PLYP-D3(BJ)": 0.86}, {"member": "e⁻ + HfCpBr3 → HfCpBr2 + Br⁻", "ωB97M-V": 1.04, "PBE0-D3(BJ)": 1.06, "r²SCAN-D4": 1.02, "B2GP-PLYP-D3(BJ)": 1.24}, {"member": "e⁻ + HfBr4 → HfBr3 + Br⁻", "ωB97M-V": 1.2, "PBE0-D3(BJ)": 1.25, "r²SCAN-D4": 1.24, "B2GP-PLYP-D3(BJ)": 1.39, "CCSD(T)": 1.24}], "agreement": {"margin": 0.05, "all methods": {"on_each_member's_sign": {"agree": 3, "disagree": 0}, "on_each_pair's_order": {"agree": 3, "disagree": 0}}, "PBE0-D3(BJ) against ωB97M-V": {"on_each_member's_sign": {"agree": 3, "disagree": 0}, "on_each_pair's_order": {"agree": 3, "disagree": 0}, "mean_difference": 0.02, "mean_absolute_difference_as_percent_of_the_mean_size": 2.7, "mean_absolute_difference_in_changes_between_members_as_percent_of_their_mean_size": 11.3}, "r²SCAN-D4 against ωB97M-V": {"on_each_member's_sign": {"agree": 3, "disagree": 0}, "on_each_pair's_order": {"agree": 3, "disagree": 0}, "mean_difference": -0.0167, "mean_absolute_difference_as_percent_of_the_mean_size": 4.5, "mean_absolute_difference_in_changes_between_members_as_percent_of_their_mean_size": 20.8}, "B2GP-PLYP-D3(BJ) against ωB97M-V": {"on_each_member's_sign": {"agree": 3, "disagree": 0}, "on_each_pair's_order": {"agree": 3, "disagree": 0}, "mean_difference": 0.193, "mean_absolute_difference_as_percent_of_the_mean_size": 19.9, "mean_absolute_difference_in_changes_between_members_as_percent_of_their_mean_size": 1.9}}}, {"quantity": "the threshold at 0 K of dissociative ionisation, in eV", "methods_and_checks": ["A threshold is the least energy that an electron has to bring for the parts at rest, with no barrier or resonance calculated, and a negative one means that the step gives out energy. Single points in PySCF, in a triple-zeta basis with diffuse functions (quadruple zeta for CCSD(T)), on ωB97X-D3(BJ) structures, with a shared spin–orbit shift and, unless the value is vertical, zero-point energy. A member may never have been made. Each ion has the lowest form that any start reached. Other isomers weren't searched for, and may lie lower. The check that follows covers only the members that are marked as within it. On 16 measured thresholds of dissociative ionisation (of halomethanes, three hydrides and three carbonyls), ωB97M-V is off by a mean of 0.25 eV (2.1%), which passes the limit of 3% that was set beforehand, as do its trends."], "members": [{"member": "e⁻ + HfCp2Br2 → HfCp2Br⁺ + Br + 2 e⁻", "ωB97M-V": 9.8, "PBE0-D3(BJ)": 9.84, "r²SCAN-D4": 9.93, "B2GP-PLYP-D3(BJ)": 9.96}, {"member": "e⁻ + HfCpBr3 → HfCpBr2⁺ + Br + 2 e⁻", "ωB97M-V": 10.95, "PBE0-D3(BJ)": 11.0, "r²SCAN-D4": 11.1, "B2GP-PLYP-D3(BJ)": 11.1}, {"member": "e⁻ + HfBr4 → HfBr3⁺ + Br + 2 e⁻", "ωB97M-V": 12.05, "PBE0-D3(BJ)": 12.05, "r²SCAN-D4": 12.14, "B2GP-PLYP-D3(BJ)": 12.13, "CCSD(T)": 12.1}], "agreement": {"margin": 0.05, "all methods": {"on_each_member's_sign": {"agree": 3, "disagree": 0}, "on_each_pair's_order": {"agree": 3, "disagree": 0}}, "PBE0-D3(BJ) against ωB97M-V": {"on_each_member's_sign": {"agree": 3, "disagree": 0}, "on_each_pair's_order": {"agree": 3, "disagree": 0}, "mean_difference": 0.03, "mean_absolute_difference_as_percent_of_the_mean_size": 0.3, "mean_absolute_difference_in_changes_between_members_as_percent_of_their_mean_size": 2.2}, "r²SCAN-D4 against ωB97M-V": {"on_each_member's_sign": {"agree": 3, "disagree": 0}, "on_each_pair's_order": {"agree": 3, "disagree": 0}, "mean_difference": 0.123, "mean_absolute_difference_as_percent_of_the_mean_size": 1.1, "mean_absolute_difference_in_changes_between_members_as_percent_of_their_mean_size": 2.7}, "B2GP-PLYP-D3(BJ) against ωB97M-V": {"on_each_member's_sign": {"agree": 3, "disagree": 0}, "on_each_pair's_order": {"agree": 3, "disagree": 0}, "mean_difference": 0.13, "mean_absolute_difference_as_percent_of_the_mean_size": 1.2, "mean_absolute_difference_in_changes_between_members_as_percent_of_their_mean_size": 3.6}}}, {"quantity": "the threshold at 0 K of dissociative attachment, with the electron on what remains, in eV", "methods_and_checks": ["A threshold is the least energy that an electron has to bring for the parts at rest, with no barrier or resonance calculated, and a negative one means that the step gives out energy. Single points in PySCF, in a triple-zeta basis with diffuse functions (quadruple zeta for CCSD(T)), on ωB97X-D3(BJ) structures, with a shared spin–orbit shift and, unless the value is vertical, zero-point energy. A member may never have been made. Each ion has the lowest form that any start reached. Other isomers weren't searched for, and may lie lower. Thresholds of attachment aren't checked against measurements."], "members": [{"member": "e⁻ + HfCp2Br2 → HfCp2Br⁻ + Br", "ωB97M-V": 3.45, "PBE0-D3(BJ)": 3.46, "r²SCAN-D4": 3.42, "B2GP-PLYP-D3(BJ)": 3.55}, {"member": "e⁻ + HfCpBr3 → HfCpBr2⁻ + Br", "note": "The methods disagree on the spin of HfCpBr2⁻: the triplet is lower in PBE0-D3(BJ) and r²SCAN-D4, by up to 0.10 eV. The relaxed HfCpBr2⁻ is taken as the singlet in every method.", "ωB97M-V": 3.44, "PBE0-D3(BJ)": 3.55, "r²SCAN-D4": 3.6, "B2GP-PLYP-D3(BJ)": 3.61}, {"member": "e⁻ + HfBr4 → HfBr3⁻ + Br", "ωB97M-V": 3.05, "PBE0-D3(BJ)": 3.28, "r²SCAN-D4": 3.36, "B2GP-PLYP-D3(BJ)": 3.27, "CCSD(T)": 3.0}], "agreement": {"margin": 0.05, "all methods": {"on_each_member's_sign": {"agree": 3, "disagree": 0}, "on_each_pair's_order": {"agree": 2, "disagree": 0, "too_close_to_tell": 1}}, "PBE0-D3(BJ) against ωB97M-V": {"on_each_member's_sign": {"agree": 3, "disagree": 0}, "on_each_pair's_order": {"agree": 2, "disagree": 0, "too_close_to_tell": 1}, "mean_difference": 0.117, "mean_absolute_difference_as_percent_of_the_mean_size": 3.5, "mean_absolute_difference_in_changes_between_members_as_percent_of_their_mean_size": 55.0}, "r²SCAN-D4 against ωB97M-V": {"on_each_member's_sign": {"agree": 3, "disagree": 0}, "on_each_pair's_order": {"agree": 2, "disagree": 0, "too_close_to_tell": 1}, "mean_difference": 0.147, "mean_absolute_difference_as_percent_of_the_mean_size": 5.0, "mean_absolute_difference_in_changes_between_members_as_percent_of_their_mean_size": 85.0}, "B2GP-PLYP-D3(BJ) against ωB97M-V": {"on_each_member's_sign": {"agree": 3, "disagree": 0}, "on_each_pair's_order": {"agree": 2, "disagree": 0, "too_close_to_tell": 1}, "mean_difference": 0.163, "mean_absolute_difference_as_percent_of_the_mean_size": 4.9, "mean_absolute_difference_in_changes_between_members_as_percent_of_their_mean_size": 30.0}}}]}